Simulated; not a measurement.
{"formula": "RbRhSeS", "space_group": "R3m", "property": "relaxed structure and formation energy", "method": {"name": "r²SCAN", "program": "dft", "known_error": "On compounds other than oxides and halides in our tests, it missed measured formation enthalpies by 0.06 eV per atom and volumes by 1.6% on average. Its competing phases and elements may have used any of our builds. Put on one zero, their energies agreed within 0.13 meV per atom in nine of ten, but about one magnetic run in fifty ended in another state."}, "notes": ["A learned potential took the relaxation's first steps, and DFT finished it. No distortion of lower symmetry was looked for, except any that an order of spins or orbitals brings, so the crystal may be unstable against one.", "The hull is built from a list of measured and predicted phases of these elements, in the same method. Most of those were relaxed by a learned potential and then loosely by DFT, which in a few left the potential's cell as it was.", "In our tests the cohesive energies of 22 transition metals missed by 0.4 eV per atom on average, and a compound carries its elements' errors in proportion.", "The formation energy is relative to bcc Rb, fcc Rh, trigonal Se and orthorhombic S₈.", "Our list of phases has no other structure of this formula, so none was compared.", "The gap in r²SCAN is typically 20 to 30% too narrow, by our tests."], "structure": {"cell": {"a": 3.791, "c": 21.77}, "sites": [["Rb", "3a", 0, 0, 0], ["Rh", "3a", 0, 0, 0.491], ["Se", "3a", 0, 0, 0.2138], ["S", "3a", 0, 0, 0.7731]], "relaxed_in": "r²SCAN", "before_relaxation": {"source": "a calculated one from the Open Quantum Materials Database", "space_group": "R3m", "cell": {"a": 3.842, "c": 21.652}, "sites": [["Rb", "3a", 0, 0, 0], ["Rh", "3a", 0, 0, 0.4904], ["Se", "3a", 0, 0, 0.2126], ["S", "3a", 0, 0, 0.7735]]}}, "values": {"formation_energy_eV_per_atom": -0.866, "energy_above_hull_meV_per_atom": 7, "cohesive_energy_eV_per_atom": 3.78, "band_gap_eV": 1.16, "gap_is_direct": false, "least_direct_gap_eV": 1.35, "density_g_per_cm3": 5.5, "volume_Å3_per_atom": 22.58, "magnetic_order": "none", "dimensions_of_bonding": 3, "is_polar": true, "nearest_neighbours_Å": {"Rh–S": 2.46, "Rh–Se": 2.51, "Rb–S": 3.19}, "neighbours": {"Rb": "3 S at 3.19 Å and 3 Se at 3.40 Å", "Rh": "3 S at 2.46 Å and 3 Se at 2.51 Å [RhS₃Se₃ octahedron, angles 80 to 101°]", "Se": "3 Rh at 2.51 Å and 3 Rb at 3.40 Å", "S": "3 Rh at 2.46 Å and 3 Rb at 3.19 Å"}, "shortest_distances_of_other_pairs_Å": {"Rb–Rb": 3.79, "Rh–Rh": 3.79}, "lowest_mixture_of_other_formulas": [{"formula": "RbRhS2", "space_group": "R-3m", "share_of_atoms": 0.5, "formation_energy_eV_per_atom": -0.904, "structure_is_from": "Alexandria"}, {"formula": "RbRhSe2", "space_group": "R-3m", "share_of_atoms": 0.5, "formation_energy_eV_per_atom": -0.841, "structure_is_from": "Alexandria"}], "energy_above_that_mixture_meV_per_atom": 7}, "notes_on_the_results": {"notes": ["Through its 3 Se and 3 S, Rh shares edges with 6 Rh. That count leaves out Rb.", "No moments survive from a start with parallel spins.", "The band gap is indirect, from a point near k = (0.14, 0.02, 1.33) to a point near k = (0.25, 0, 0.77). At their nearest, the two edges' k-points lie 0.25 Å⁻¹ apart. The least direct gap lies at a point near k = (0.23, 0, 0.83). Here k is in the reciprocal axes of the conventional cell."]}, "run_times": {"relaxation_and_ground_state": ["The learned potential PET-MAD, first guess at the structure, which DFT may not use (4 atoms): 9 s on 4 vCPUs (AMD EPYC).", "r²SCAN single point, 2 runs (4 atoms): 7 s (400 k-points) and 9 s (108 k-points, spin-polarised) on 4 vCPUs (Intel Xeon).", "r²SCAN relaxation (4 atoms, 108 k-points, 5 steps): 5 s on 4 vCPUs (Intel Xeon).", "r²SCAN single point with band energies, 3 runs (4 atoms, 108 k-points): from 5 s (bands at 36 k-points) to 9 s (bands at 12 k-points) on 4 vCPUs (Intel Xeon), summing to 22 s.", "Together these used 3.5 vCPU-minutes."]}}